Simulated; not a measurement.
{"formula": "BaZnCr2O8", "space_group": "R-3", "property": "lattice thermal conductivity", "of": {"temperature_K": 300}, "method": {"name": "the phonons' Boltzmann equation with three-phonon, four-phonon and isotope scattering, and wave-like tunnelling between branches, on forces from r²SCAN", "program": "The DFT code, phono3py 4.13 and FourPhonon 1.3, with our own scripts for the force constants", "known_error": "In our test of r²SCAN near 300 K on 44 crystals that are bonded in three dimensions, it lay typically 13% above single crystals' measured values and 50% above polycrystals', and one in ten was off by a factor of 2."}, "notes": ["The crystal is taken as perfectly ordered, and any mixing of its elements on one kind of site, as in a solid solution, would usually lower the conductivity, and greatly if their masses differ widely.", "The conductivity is a mean over directions, for the perfect lattice as it is at 0 K, whether or not that survives to this temperature.", "The force constants were fitted to the forces in 118 randomly displaced supercells, with Born charges found by perturbation theory with r²SCAN.", "The strongest bonds set the cubic forces' share, which says little of a loosely held atom.", "The carriers' medians are weighted by the heat that each mode carries, and that of the free path needn't be the product of the other two. These medians follow whichever modes still carry the heat, so more scattering can raise them.", "Branches are counted from the lowest at each wavevector.", "The phonons' mesh has 729 wavevectors, and a listed mode's share of the heat is that of all its equivalent wavevectors together. The modes nearest Γ also stand for the longer waves that the mesh misses, so their shares, and those of the lowest frequencies, depend on the mesh.", "Tunnelling between branches is in the conductivity, and is left out of the shares of the heat and of the medians.", "An element's sites are numbered in the order in which the structure lists them.", "Wavevectors q are in the reciprocal axes of the conventional cell.", "The remaining notes are on the crystal's structure and ground state.", "In a chromate or an alkali metal's vanadate, the gap in r²SCAN can be too wide, as four were by 15 to 23% in our tests."], "values": {"conductivity_W_per_m_K": 1.9, "conductivity_by_axis_W_per_m_K": {"a": 2.1, "b": 2.1, "c": 1.5}, "isotopically_pure_conductivity_W_per_m_K": 1.9, "conductivity_in_100_nm_grains_W_per_m_K": 1.6, "conductivity_by_axis_within_one_100_nm_grain_W_per_m_K": {"a": 1.8, "b": 1.8, "c": 1.2}, "frequency_below_which_heat_is_carried_in_100_nm_grains_cm-1": {"50%": 58, "90%": 182}, "percent_of_heat_by_the_lowest_three_branches_in_100_nm_grains": 62, "lattice_thermal_diffusivity_mm2_per_s": 0.82, "isochoric_heat_capacity_MJ_per_m3_K": 2.3, "heat_carriers": {"median_free_path_nm": 12, "median_speed_km_per_s": 2.2, "median_lifetime_ps": 4.4, "percent_of_heat_capacity_that_carries_half_the_heat": 1.0}, "frequency_below_which_heat_is_carried_cm-1": {"50%": 48, "90%": 165}, "percent_of_heat_by_frequency_cm-1": {"0 to 50": 53, "50 to 100": 24, "100 to 150": 11, "150 to 200": 5, "200 to 250": 2, "250 to 300": 1, "over 300": 4}, "percent_of_heat_by_branch": {"1": 24, "2": 24, "3": 20, "4": 5, "5": 5, "6": 4, "7 to 36": 17}, "modes_that_carry_the_most_heat": [{"branch": 2, "at": "q = (1/9, 0, 0)", "equivalent_wavevectors": 6, "frequency_cm-1": 24, "speed_km_per_s": 3.0, "lifetime_ps": 18, "percent_of_heat": 4.4}, {"branch": 2, "at": "q = (1/9, 0, 1/3)", "equivalent_wavevectors": 6, "frequency_cm-1": 24, "speed_km_per_s": 2.4, "lifetime_ps": 31, "percent_of_heat": 4.0}, {"branch": 1, "at": "q = (1/9, 0, 0)", "equivalent_wavevectors": 6, "frequency_cm-1": 23, "speed_km_per_s": 2.9, "lifetime_ps": 16, "percent_of_heat": 3.6}, {"branch": 3, "at": "q = (1/9, 0, 0)", "equivalent_wavevectors": 6, "frequency_cm-1": 42, "speed_km_per_s": 4.7, "lifetime_ps": 5.8, "percent_of_heat": 3.6}, {"branch": 1, "at": "q = (1/9, 0, 1/3)", "equivalent_wavevectors": 6, "frequency_cm-1": 22, "speed_km_per_s": 2.2, "lifetime_ps": 33, "percent_of_heat": 3.5}, {"branch": 3, "at": "q = (0, 1/9, 1/3)", "equivalent_wavevectors": 6, "frequency_cm-1": 44, "speed_km_per_s": 4.2, "lifetime_ps": 8.9, "percent_of_heat": 3.5}, {"branch": 3, "at": "q = (0, 0, 1/3)", "equivalent_wavevectors": 2, "frequency_cm-1": 19, "speed_km_per_s": 3.8, "lifetime_ps": 40, "percent_of_heat": 2.9}, {"branch": 1, "at": "q = (0, 1/9, 1/3)", "equivalent_wavevectors": 6, "frequency_cm-1": 25, "speed_km_per_s": 2.8, "lifetime_ps": 13, "percent_of_heat": 2.2}], "heat_capacity_weighted_anharmonic_linewidth_percent_of_frequency": 3.6, "cubic_forces_at_classical_thermal_displacements_percent_of_harmonic": 14, "four_phonon_percent_of_heat_carrying_phonons_scattering": 12, "tunnelling_percent_of_conductivity": 16}, "structure": {"cell": {"a": 5.033, "c": 21.864}, "sites": [["Ba", "3a", 0, 0, 0], ["Zn", "3b", 0, 0, 0.5], ["Cr", "6c", 0, 0, 0.2437], ["O", "6c", 0, 0, 0.3188], ["O", "18f", 0.0143, 0.3613, 0.8889]], "relaxed_in": "r²SCAN", "starting_structure": "a calculated one from the Alexandria database"}, "ground_state": {"method": "r²SCAN", "program": "dft", "energy_above_hull_meV_per_atom": 29, "magnetic_order": "none"}, "notes_on_the_results": {"notes": ["The conductivity would be 14% higher without four-phonon scattering, and unchanged in the relaxation-time approximation.", "Our own correction for the longest sound waves, which phono3py's mesh samples poorly, gives 11% of the conductivity.", "The grains' walls are taken to scatter every phonon. The conductivity in grains includes 0.31 W/(m K) of tunnelling, which was calculated again with the walls' scattering added to the modes' widths. The values by axis within one grain include tunnelling.", "Tunnelling isn't calculated again for the mean values without four-phonon scattering and with one isotope of each element, but is held at 0.31 W/(m K).", "By the fitted force constants, the lowest optical mode at Γ is 92 cm⁻¹, moving the atoms mostly perpendicular to c, with 64% of its kinetic energy on Ba, 15% on Zn and 14% on O (13% on O2); and the lowest mode of the waves that double the cell, at q = (0, 0, 3/2), is 55 cm⁻¹, moving the atoms mostly perpendicular to c, with 75% of its kinetic energy on Ba, 14% on O and 10% on Cr. A mode can be low because its atoms are heavy, so these shares needn't show which atom is held most loosely.", "A separate calculation of its harmonic spectrum, by frozen waves, found no imaginary mode at its own wavevectors."]}, "run_times": {"this_property": ["Drawing of randomly displaced supercells: 1 s on 4 vCPUs (Intel Xeon).", "r²SCAN single point, 82 runs: from 14 s (36 atoms, 6 k-points) to 36 s (36 atoms, 9 k-points) on 4 vCPUs (Intel Xeon), summing to 36 min.", "r²SCAN single point, 40 runs (60 atoms): from 5 s (6 k-points) to 31 s (2×2×2 k-mesh) on 16 vCPUs, summing to 9.8 min.", "r²SCAN DFPT permittivity and Born charges with their ground state (12 atoms, 81 k-points, further k-points of its own for the field's response): 13 s on 16 vCPUs (Intel Xeon).", "phono3py and FourPhonon, phonon Boltzmann transport with three-phonon scattering and randomly sampled four-phonon processes, after a fit of force constants to given forces (12 atoms, 729 three-phonon q-points): 4.0 min on 16 vCPUs (Intel Xeon).", "Together these used 6.1 vCPU-hours."]}}